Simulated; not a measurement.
{"formula": "NbCo2Cu", "space_group": "P4/mmm", "property": "magnetic ground state among collinear orders", "method": {"name": "r²SCAN", "program": "dft", "known_error": "On metals of V to Ni other than oxides and halides in our tests, it told rightly whether a magnet has a net moment or is an antiferromagnet in 82 of 96, made strong magnets' net moments 14% too large on average, and gave moments to 13 of 22 that have no magnetic order. Its competing phases and elements may have used any of our builds. Put on one zero, their energies agreed within 0.13 meV per atom in nine of ten, but about one magnetic run in fifty ended in another state."}, "notes": ["The moments are spins alone, and a site's is that within a sphere whose radius is about 0.4 of its atom's shortest bond.", "r²SCAN puts the magnetic metals Cr, Fe and Co too low in energy beside many of their compounds, so one that has been made can seem unstable, most of all where that element is among its competing phases.", "Plain r²SCAN's moments in the antiferromagnetic metals that we tested were about right where the measured ones are large, but 1 to 2 μB too high where those are about 2 μB or less. Plain r²SCAN also gives moments, small or large, to many metals that have no magnetic order."], "caution": "Some of these results are doubtful; see the notes after them.", "structure": {"cell": {"a": 3.828, "c": 3.344}, "sites": [["Nb", "1a", 0, 0, 0], ["Co", "2e", 0, 0.5, 0.5], ["Cu", "1c", 0.5, 0.5, 0]], "relaxed_in": "r²SCAN", "starting_structure": "a calculated one from the Alexandria database"}, "values": {"magnetic_order": "antiferromagnetic", "kind_of_order_is_decided_in_this_method": true, "net_moment_μB_per_formula_unit": 0.0, "site_moments_μB": {"Co": [0.84, -0.84]}, "list_of_orders": [{"order": "the ground state's order (spins opposed in all of the Co–Co pairs at 3.35 Å)", "energy_meV_per_magnetic_atom": -11.2}, {"order": "no moments", "energy_meV_per_magnetic_atom": 0}]}, "ground_state": {"method": "r²SCAN", "program": "dft", "energy_above_hull_meV_per_atom": 112}, "notes_on_the_results": {"notes": ["By their coarse meshes of k-points, the list's energies can be several meV off.", "Spins are parallel out to 2.71 Å, and opposed in all of the Co–Co pairs at 3.34 Å and in none at 3.83 Å. The spins form alternating (001) layers, 3.3 Å apart.", "This is the lowest state found from eight collinear starts. The list's distances and energies, per Co, are from rougher runs with fewer k-points, on the structure relaxed from parallel spins. With the two compared states relaxed and with the full k-points, this state lies 13.8 meV per Co below the state without moments."]}}